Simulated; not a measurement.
{"formula": "Na3Sc2UTe6", "space_group": "C2/m", "property": "electric field gradients and quadrupole couplings", "method": {"name": "r²SCAN+rVV10", "program": "dft", "known_error": "In our tests on 74 crystals, none a known magnet or with a U, 83 quadrupole couplings lay typically 10% from the measured ones, but small ones can be far off, and in four salts with nearly degenerate d orbitals Fe's Mössbauer splittings were mostly 1.6 to 3 times too large."}, "notes": ["The gradients are for atoms at rest. Vzz is the tensor's principal value of largest size. A coupling is the size of eQVzz/h, for the isotope's tabulated quadrupole moment Q (Stone, IAEA, INDC(NDS)-0833, 2021). A site's number counts its element's sites in the structure's order.", "Spin–orbit coupling is left out, which can move the gradients at and beside U and Te. In our tests it moved some heavy elements' by next to nothing, and Bi's in Bi₂Se₃ by over half.", "The gradients are those of the magnetic state, whose order, uneven filling of the orbitals or slight distortion can give a site a gradient or an asymmetry that the structure's symmetry forbids. Where it makes a site's atoms differ, the largest is given. An NQR line leaves out the hyperfine field of that order, which would split it.", "The remaining notes are on the crystal's structure and ground state.", "A partly filled 5f shell has several states in r²SCAN, and a calculation can end in one that is up to 0.1 eV per atom above the lowest, with another gap and another ranking of the magnetic orders.", "The ground state's moments on uranium are the spins alone, without the orbital moments that spin–orbit coupling brings. The real moments on uranium, and their order, may be quite different, or they may vanish.", "r²SCAN+rVV10 can choose the wrong magnetic order, or give one to a crystal that really has none."], "caution": "The crystal's structure or ground state is in some doubt; see the notes after the results.", "values": {"sites": {"Na1": {"Vzz_1e21_V_per_m2": -0.43, "asymmetry": 0.05, "Vzz_axis": "towards a neighbouring Te", "isotope": "23Na", "quadrupole_coupling_size_MHz": 1.08, "highest_NQR_line_MHz": 0.54}, "Na2": {"Vzz_1e21_V_per_m2": 0.23, "asymmetry": 0.55, "Vzz_axis": "towards a neighbouring Te", "isotope": "23Na", "quadrupole_coupling_size_MHz": 0.572, "highest_NQR_line_MHz": 0.3}, "Sc": {"Vzz_1e21_V_per_m2": -0.38, "asymmetry": 0.03, "isotope": "45Sc", "quadrupole_coupling_size_MHz": 2.0, "highest_NQR_line_MHz": 0.429}, "U": {"Vzz_1e21_V_per_m2": null}, "Te1": {"Vzz_1e21_V_per_m2": -7.44, "asymmetry": 0.13}, "Te2": {"Vzz_1e21_V_per_m2": -7.2, "asymmetry": 0.19}}}, "structure": {"cell": {"a": 7.481, "b": 12.964, "c": 7.823, "beta": 108.7}, "sites": [["Na", "2a", 0, 0, 0], ["Na", "4g", 0, 0.3396, 0], ["Sc", "4h", 0, 0.1678, 0.5], ["U", "2d", 0, 0.5, 0.5], ["Te", "4i", 0.2246, 0, 0.7285], ["Te", "8j", 0.2528, 0.3243, 0.7298]], "relaxed_in": "r²SCAN+rVV10", "starting_structure": "a calculated one from the Alexandria database"}, "ground_state": {"method": "r²SCAN+rVV10", "program": "dft", "energy_above_hull_meV_per_atom": 10, "magnetic_order": "antiferromagnetic"}, "notes_on_the_results": {"notes": ["In 10²¹ V/m², Vzz comes out as +0.93 (asymmetry 0.05) at U. That isn't given as a value, since the f shell may be partly filled, and this calculation can't be relied on for which of its orbitals are filled.", "The remaining notes are on the crystal's structure and ground state.", "The ground state's band edges weren't searched for again with spin–orbit coupling, so its gap with that may be too wide.", "In r²SCAN+rVV10, a gap as narrow as this crystal's is often half the real one, or less."]}, "run_times": {"this_property": ["r²SCAN+rVV10 single point with electric field gradients (24 atoms, 90 k-points, spin-polarised): 4.5 min on 16 vCPUs (Intel Xeon)."]}}